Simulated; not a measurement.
{"formula": "YTaN2", "space_group": "Pnma", "property": "optical response and colour of a metal", "method": {"name": "r²SCAN", "program": "dft", "known_error": "In our tests on 21 metals, its reflectance near 633 nm missed the measured one by 4 percentage points in the median, but by 19 to 28 in copper, TiN and AuAl₂, and in an earlier test by 38 in VN."}, "notes": ["The spectrum is that of independent particles, without local fields or spin–orbit coupling. The free electrons' damping isn't calculated, but taken as 0.1 eV. The transitions between bands are smeared by 0.1 eV, and their lifetimes, which would smooth peaks and dips, are left out.", "A reflectance is a flat surface's at normal incidence, and the colour is that of its mirror reflection in daylight. They and ε are means over polarisations. The film is free-standing and has that mean ε, and the sunlight is AM1.5G. The sphere is far smaller than the wavelength, and a value for a range is a mean over photon energy.", "The lowest plasmon is taken as the first energy at which ε₁ rises through zero with an ε₂ under 2, or under 5 if that zero is sharp. The strongest peak of energy loss can lie far higher. Over 8 eV ε₁ often grazes zero, so the plasmon can be many eV wide, and another zero could have counted. Its energy hasn't been tested against measurement."], "caution": "The crystal's structure or ground state is in some doubt; see the notes after the results.", "structure": {"cell": {"a": 5.65, "b": 3.228, "c": 11.004}, "sites": [["Y", "4c", 0.0891, 0.25, 0.1361], ["Ta", "4c", 0.4196, 0.25, 0.8854], ["N", "4c", 0.1625, 0.25, 0.758], ["N", "4c", 0.2407, 0.25, 0.4971]], "relaxed_in": "r²SCAN", "starting_structure": "a calculated one from the Alexandria database"}, "values": {"unscreened_plasma_energy_of_free_electrons_eV": 1.65, "least_unscreened_plasma_energy_over_polarisations_eV": 1.31, "polarisation_of_plasmon_and_onset": "along c", "lowest_plasmon_eV": 14.8, "interband_onset_eV": null, "reflectance_percent": {"450 nm": 36, "550 nm": 45, "633 nm": 50, "650 nm": 50}, "permittivity_at_633_nm": {"ε1": 2.6, "ε2": 18}, "interband_ε2": {"0.5 eV": 36, "0.75 eV": 27, "1 eV": 21, "1.25 eV": 17, "1.5 eV": 16, "2 eV": 17, "3 eV": 7.4, "5 eV": 8.0}, "colour_CIELAB": {"L*": 72, "a*": 4, "b*": 10, "C*": 11}, "sunlight_absorbed_by_an_opaque_piece_percent": 54, "daylight_through_a_10_nm_film_percent": 36, "width_of_hyperbolic_range_eV": 0.0, "absorption_of_a_small_sphere_in_water_um2_per_um3": {"400 to 700 nm": 18, "700 to 1350 nm": 5.1}, "mean_interband_ε2_from_800_to_2500_nm": 22}, "ground_state": {"method": "r²SCAN", "program": "dft", "energy_above_hull_meV_per_atom": 26, "magnetic_order": "none"}, "notes_on_the_results": {"notes": ["The free electrons' plasma energy is 1.65 eV (1.3 along a, 1.6 along b and 1.9 along c). The plasmon is given for light polarised along c, where the crystal conducts best. That polarisation's ε₁ first rises through zero at 0.15 eV, but with an ε₂ of 191 that is too damped to count as a plasmon. The lowest zero that is sharp, or has little loss, is the plasmon at 14.80 eV.", "Up to 8 eV, the mean ε₂ of the transitions between bands has a local peak of 9.4 at 4.4 eV. For light polarised along c, the ε₂ of the transitions between bands is already over 1 at 0.3 eV, the lowest energy that is looked at, so no onset is given. A clear window, in which it stays under 1 just above the plasmon, is looked for only where the plasmon lies under 5 eV.", "At 633 nm, by axis, ε is 5.8 + 14i along a, 4.2 + 25i along b and −2.2 + 14i along c. Depending on the polarisation, it reflects 43% along a, 55% along b and 51% along c, a contrast of 12 points.", "Between 0.5 and 5 eV, a small sphere of it in water absorbs with its most prominent peak at 3.40 eV, where its cross-section for each volume is 26 μm² per μm³ and ε is 2.2 + 5.6i for the polarisation that absorbs most. By 5 eV that cross-section has risen further, to 42. The sphere's plasmon needs ε₁ near −3.5 and a small ε₂.", "From 0.99 eV to 2.39 eV, ε₁ is negative for one polarisation and positive for another, and that is the widest of several such stretches. But to count as hyperbolic it has to be larger in size than ε₂ in both, and no such range is 0.05 eV wide. Within that stretch it comes nearest at 1.40 eV, where ε is 10 + 11i along a, 19 + 14i along b and −4.5 + 22i along c.", "The remaining notes are on the crystal's structure and ground state.", "The ground state's bands, in r²SCAN, touch or overlap only slightly, and that functional can close a real gap."]}, "run_times": {"this_property": ["r²SCAN single point with independent-particle optics (16 atoms, 300 k-points, 104 empty bands): 53 min on 4 vCPUs (AMD EPYC)."]}}